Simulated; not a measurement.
{"material": "amorphous SiO₂/largely crystalline HfO₂ with an oxide layer of Al, at 3.6×10¹⁴ cations/cm²", "family": "thinner and thicker dipole layers between amorphous silica and largely crystalline hafnia", "design": {"dopant": "Al", "codopant": null, "share": 50, "cations": 4}, "added_cations_1e14_per_cm2": {"Al": 3.63}, "method": "Learned potentials made this structure. NEP89 quenched the two films, and PET-MAD relaxed them, and then, with every mass set to 25 u, melted the middle of the stack at 5000 K, held it at 3200 K for 4.5 ps, cooled it to 1400 K in 9 ps and then to 100 K, and relaxed it. r²SCAN at 500 eV (PAW, Γ point, dipole correction) then relaxed it for up to 12 steps, towards 0.12 eV/Å. Atoms tagged 0 stayed where the potentials put them, and those tagged 2 moved as one body. The undoped stacks' and crystalline oxides' values were calculated beforehand in the DFT code, with the same PAW files. A threshold shift is the vacuum step of a blank, which is the same stack with a layer of HfO₂, less this stack's. The blank's layer has as many cations as this one. What HSE06 adds to the blank is taken from a blank with eight. No cell was tested for whether bonds still join the silica to the hafnia.", "check_against_measurements": "At this dose the method failed its check. With La, Al and Y, mean shifts from the blank were 0.165 V off, where predicting no shift gives 0.166, though the three came out in the measured order. From the stack with no layer, which wasn't the check's zero, they were 0.05 V off. The measured values were interpolated or scaled from other doses, and the other elements and quantities are unchecked at this one. Measured with Al alone, in other stacks: +40 mV for each 10¹⁴/cm² (Suarez-Segovia et al., IEEE Electron Device Letters), and +0.12 V for 0.56 nm of its oxide (Zheng et al., IEEE Transactions on Electron Devices, 2022).", "limits": "There is no silicon channel, gate metal or fixed charge, and the layer was put at the interface by hand. The potentials have no explicit long-range electrostatics. PET-MAD's energies favour large dipoles more than r²SCAN's do, so it probably exaggerates differences between layers. The slab's free faces can set its gap. The melt's height is fixed by an assumed volume for each oxide, which the added thickness mostly repeats.", "note": "This is one small glass. Its step scatters from glass to glass by 0.6 to 1.2 V, depending on the layer, so only the mean of many is a prediction. A state's shares are as the DFT code divides it among the atoms, and another division would give other shares.", "zero_of_the_shifts": "The blank only adds HfO₂ to HfO₂, which should shift nothing, yet its vacuum step lies 0.21 ± 0.05 V from that of the stack with no layer, for an unknown cause. So the zero of these shifts is unsure by about that much, and those from the blank were mostly more negative than the measured ones.", "threshold_shift_of_all_cells_V": {"mean": 0.254, "standard_error": 0.081, "cells": 128, "mean_from_the_stack_with_no_layer": 0.468}, "r2SCAN": {"vacuum_step_hafnia_less_silica_eV": -0.585, "slab_gap_eV": 4.227, "highest_filled_state_shares": {"Si": 0.01, "O": 0.95, "Hf": 0.04, "Al": 0.0}, "lowest_empty_state_shares": {"Si": 0.03, "O": 0.54, "Hf": 0.41, "Al": 0.02}, "threshold_shift_V": -1.222, "largest_force_left_eV_per_angstrom": 0.104, "dopants": {"Al": {"effective_coordination_number": 4.1, "oxygen_bond_angstrom": 1.785, "share_of_its_oxygens_on_Si": 0.47, "share_of_its_oxygens_on_Hf": 0.76}}, "Si_O_Si_bridges": 42, "oxygens_on_one_Si": 12, "O_O_bonds": 0}, "structure_from_the_learned_potentials": {"cell_angstrom": [10.5, 10.5, 28.0], "elements": "Si O O Si O O Si O O O O O O O O O O O Si Si O Si O O O O Si Si O O Si O O Si Si O Si O Si Si O O O O Si Si O O O O O O O Si Si O O O Si Si Si O O Si O O O Si O O O Si O Hf Hf O Hf O O O Hf O O Hf O O O O O O Hf Hf Hf O O O O Hf O Hf Hf O O Hf Hf O O Hf O Hf Hf O Hf O Hf O Hf O O O O O Hf O O Hf O O O Hf O O O O O O O O O O O Hf O Hf Al O Al O O Al Al O O O", "tags": "1101100101110010011011110110010001000101000001111001001000110110100010101112221221122122211212112222111212211222211211112211221211212112212211121111111111", "positions_angstrom": [[5.118, 9.361, 11.184], [0.779, 8.825, 10.611], [6.627, 9.704, 5.642], [1.357, 0.88, 12.244], [5.003, 5.989, 16.632], [6.718, 4.893, 7.836], [4.509, 2.993, 8.549], [5.874, 2.955, 9.427], [7.6, 8.615, 7.934], [0.148, 8.177, 13.245], [6.694, 5.872, 12.489], [6.414, 9.465, 10.247], [5.556, 5.339, 5.498], [1.045, 4.351, 6.159], [3.97, 9.934, 10.192], [8.348, 3.036, 8.499], [1.243, 9.675, 5.773], [7.684, 4.654, 10.399], [3.541, 6.792, 11.556], [0.204, 8.68, 6.549], [4.688, 7.92, 11.73], [9.29, 1.872, 12.122], [5.536, 10.129, 12.575], [0.227, 0.725, 9.264], [4.457, 6.346, 7.618], [10.286, 0.527, 12.057], [9.034, 7.706, 13.181], [7.862, 9.688, 6.719], [9.864, 2.401, 6.462], [1.477, 1.48, 13.752], [4.021, 10.445, 8.658], [7.293, 3.114, 6.051], [2.915, 6.08, 5.525], [0.583, 2.193, 9.856], [3.371, 5.82, 8.681], [4.822, 3.277, 6.969], [7.117, 3.914, 9.079], [10.4, 6.156, 16.571], [1.555, 5.878, 6.415], [7.726, 6.014, 11.272], [3.652, 4.265, 9.098], [3.831, 10.454, 5.538], [1.917, 5.953, 7.996], [3.85, 1.557, 8.748], [6.113, 4.17, 6.497], [1.269, 8.596, 12.103], [7.476, 7.143, 10.133], [3.931, 5.48, 12.354], [9.884, 2.745, 10.837], [1.891, 1.73, 6.391], [5.171, 9.845, 7.677], [2.117, 9.95, 12.444], [8.015, 0.734, 7.207], [0.844, 2.901, 6.895], [2.723, 3.275, 17.081], [9.223, 9.119, 6.041], [2.683, 10.059, 7.823], [0.941, 3.118, 8.509], [10.433, 9.659, 9.521], [7.603, 8.632, 9.548], [2.395, 0.167, 6.336], [3.347, 6.713, 9.982], [9.088, 6.48, 12.083], [8.362, 2.306, 7.028], [2.162, 7.28, 12.23], [4.749, 7.971, 5.619], [0.517, 7.113, 6.157], [4.431, 6.442, 6.004], [8.911, 9.455, 9.972], [0.293, 8.938, 8.156], [1.783, 1.85, 10.995], [5.069, 9.499, 6.078], [2.201, 7.589, 17.777], [6.231, 2.278, 18.295], [0.668, 6.274, 14.703], [3.761, 9.251, 20.682], [4.878, 7.502, 20.971], [6.243, 0.5, 22.443], [2.463, 4.832, 17.432], [3.759, 5.756, 20.683], [4.876, 0.501, 20.968], [2.172, 2.739, 15.623], [5.666, 4.086, 18.81], [7.542, 9.245, 22.072], [3.761, 2.253, 20.681], [10.306, 7.458, 18.888], [9.011, 5.748, 20.683], [6.287, 2.245, 20.485], [8.686, 0.495, 22.494], [7.702, 10.112, 17.358], [6.245, 9.275, 18.316], [2.293, 9.25, 22.076], [0.964, 5.848, 18.336], [3.437, 4.003, 22.495], [7.173, 0.036, 14.61], [10.283, 4.183, 18.809], [8.686, 3.994, 22.492], [4.876, 4.004, 20.969], [8.691, 7.497, 22.5], [7.538, 2.245, 22.069], [5.22, 9.544, 14.698], [8.057, 8.849, 12.719], [5.341, 0.51, 18.796], [2.29, 2.252, 22.071], [5.257, 5.683, 13.775], [0.994, 4.002, 22.445], [9.012, 9.245, 20.682], [0.764, 9.196, 18.156], [7.633, 7.129, 17.529], [10.13, 7.497, 20.974], [10.126, 3.997, 20.969], [1.041, 9.24, 20.491], [7.541, 5.746, 22.072], [6.582, 2.151, 16.206], [3.663, 7.46, 16.371], [3.442, 7.504, 22.502], [10.421, 2.253, 18.222], [5.135, 7.54, 18.855], [2.549, 6.529, 15.047], [4.393, 0.997, 14.943], [6.289, 9.243, 20.487], [6.249, 7.497, 22.445], [2.487, 0.536, 15.36], [1.952, 10.39, 17.074], [6.244, 4.0, 22.443], [2.29, 5.752, 22.075], [1.865, 2.41, 18.101], [1.037, 2.245, 20.487], [7.808, 1.302, 11.951], [8.222, 1.028, 16.144], [6.288, 5.747, 20.487], [0.564, 4.476, 14.267], [1.039, 5.746, 20.489], [10.276, 0.377, 18.867], [8.22, 2.153, 18.006], [3.436, 0.503, 22.493], [9.01, 2.244, 20.679], [10.028, 8.927, 16.638], [0.999, 7.496, 22.45], [0.995, 0.501, 22.444], [5.13, 9.069, 16.679], [6.142, 5.975, 18.215], [3.21, 9.207, 14.96], [10.126, 0.496, 20.969], [0.445, 2.774, 14.648], [8.977, 7.131, 14.712], [7.319, 10.418, 12.829], [10.127, 1.954, 16.145], [4.293, 2.792, 17.039], [5.055, 2.553, 15.446], [9.094, 7.449, 16.566], [5.226, 7.572, 14.509], [5.241, 3.881, 14.425], [9.487, 2.461, 13.606]]}, "structure_after_r2SCAN": {"cell_angstrom": [10.5, 10.5, 28.0], "elements": "Si O O Si O O Si O O O O O O O O O O O Si Si O Si O O O O Si Si O O Si O O Si Si O Si O Si Si O O O O Si Si O O O O O O O Si Si O O O Si Si Si O O Si O O O Si O O O Si O Hf Hf O Hf O O O Hf O O Hf O O O O O O Hf Hf Hf O O O O Hf O Hf Hf O O Hf Hf O O Hf O Hf Hf O Hf O Hf O Hf O O O O O Hf O O Hf O O O Hf O O O O O O O O O O O Hf O Hf Al O Al O O Al Al O O O", "tags": "1101100101110010011011110110010001000101000001111001001000110110100010101112221221122122211212112222111212211222211211112211221211212112212211121111111111", "positions_angstrom": [[5.233, 9.469, 11.158], [0.951, 9.02, 10.564], [6.627, 9.704, 5.642], [1.449, 1.066, 12.254], [5.298, 6.494, 16.576], [6.718, 4.893, 7.836], [4.509, 2.993, 8.549], [5.876, 2.955, 9.421], [7.6, 8.615, 7.934], [0.268, 8.323, 13.136], [6.765, 6.021, 12.533], [6.5, 9.594, 10.186], [5.556, 5.339, 5.498], [1.045, 4.351, 6.159], [4.018, 9.953, 10.194], [8.348, 3.036, 8.499], [1.243, 9.675, 5.773], [7.665, 4.71, 10.397], [3.657, 6.906, 11.517], [0.204, 8.68, 6.549], [4.85, 7.998, 11.668], [9.394, 2.105, 12.144], [5.682, 10.309, 12.486], [0.162, 0.797, 9.265], [4.457, 6.346, 7.618], [10.366, 0.734, 12.134], [9.14, 7.856, 13.124], [7.862, 9.688, 6.719], [9.864, 2.401, 6.462], [1.637, 1.794, 13.688], [4.021, 10.445, 8.658], [7.293, 3.114, 6.051], [2.915, 6.08, 5.525], [0.613, 2.244, 9.853], [3.371, 5.82, 8.681], [4.822, 3.277, 6.969], [7.117, 3.914, 9.079], [10.74, 6.594, 16.504], [1.555, 5.878, 6.415], [7.752, 6.084, 11.281], [3.652, 4.265, 9.098], [3.831, 10.454, 5.538], [1.917, 5.953, 7.996], [3.85, 1.557, 8.748], [6.113, 4.17, 6.497], [1.414, 8.788, 12.057], [7.446, 7.192, 10.133], [4.018, 5.632, 12.371], [10.005, 2.924, 10.845], [1.891, 1.73, 6.391], [5.171, 9.845, 7.677], [2.2, 10.143, 12.481], [8.015, 0.734, 7.207], [0.844, 2.901, 6.895], [2.952, 3.67, 16.991], [9.223, 9.119, 6.041], [2.683, 10.059, 7.823], [0.941, 3.118, 8.509], [10.474, 9.716, 9.498], [7.644, 8.663, 9.544], [2.395, 0.167, 6.336], [3.39, 6.746, 9.961], [9.135, 6.614, 12.038], [8.362, 2.306, 7.028], [2.32, 7.492, 12.2], [4.749, 7.971, 5.619], [0.517, 7.113, 6.157], [4.431, 6.442, 6.004], [8.99, 9.409, 9.993], [0.293, 8.938, 8.156], [1.856, 1.908, 10.917], [5.069, 9.499, 6.078], [2.518, 8.031, 17.74], [6.496, 2.792, 18.189], [0.965, 6.629, 14.633], [4.164, 9.789, 20.599], [5.282, 8.04, 20.888], [6.647, 1.037, 22.36], [2.733, 5.231, 17.343], [4.163, 6.294, 20.599], [5.28, 1.039, 20.885], [2.462, 3.139, 15.498], [5.961, 4.608, 18.714], [7.945, 9.783, 21.988], [4.164, 2.791, 20.597], [10.637, 7.957, 18.802], [9.415, 6.286, 20.6], [6.691, 2.783, 20.402], [9.089, 1.033, 22.41], [8.042, 10.582, 17.186], [6.601, 9.78, 18.22], [2.697, 9.787, 21.992], [1.31, 6.33, 18.272], [3.84, 4.541, 22.412], [7.389, 0.405, 14.476], [10.613, 4.694, 18.744], [9.089, 4.532, 22.409], [5.279, 4.542, 20.885], [9.094, 8.035, 22.416], [7.942, 2.782, 21.986], [5.466, 9.96, 14.656], [8.179, 9.024, 12.675], [5.716, 1.007, 18.718], [2.694, 2.789, 21.987], [5.296, 6.075, 13.812], [1.398, 4.54, 22.361], [9.416, 9.783, 20.599], [1.072, 9.686, 18.082], [7.969, 7.634, 17.447], [10.533, 8.035, 20.891], [10.529, 4.534, 20.886], [1.445, 9.778, 20.408], [7.944, 6.284, 21.988], [6.789, 2.551, 16.095], [3.933, 7.934, 16.31], [3.846, 8.042, 22.418], [10.591, 2.753, 18.144], [5.51, 8.064, 18.785], [2.867, 6.887, 14.976], [4.596, 1.394, 14.843], [6.693, 9.781, 20.404], [6.652, 8.035, 22.362], [2.713, 0.925, 15.326], [2.388, 10.79, 17.084], [6.648, 4.538, 22.36], [2.694, 6.29, 21.991], [2.028, 2.81, 17.942], [1.441, 2.783, 20.404], [7.93, 1.539, 11.885], [8.46, 1.509, 15.952], [6.692, 6.285, 20.403], [0.762, 4.834, 14.182], [1.442, 6.283, 20.406], [10.591, 0.868, 18.776], [8.476, 2.678, 17.834], [3.84, 1.041, 22.41], [9.414, 2.782, 20.596], [10.424, 9.34, 16.488], [1.403, 8.034, 22.367], [1.398, 1.039, 22.361], [5.419, 9.54, 16.631], [6.474, 6.488, 18.132], [3.445, 9.604, 14.917], [10.53, 1.034, 20.886], [0.671, 3.135, 14.576], [9.178, 7.4, 14.689], [7.48, 10.614, 12.717], [10.396, 2.358, 16.063], [4.518, 3.157, 17.028], [5.23, 2.922, 15.412], [9.435, 7.886, 16.483], [5.458, 8.007, 14.452], [5.377, 4.332, 14.523], [9.614, 2.732, 13.616]]}, "run_times": ["melt and quench of 2 cells with the learned potential PET-MAD, 64 runs (154 atoms): 1,910 to 7,190 s each on 4 vCPUs (AMD EPYC, Intel Xeon).", "r²SCAN relaxation, 128 runs (154 atoms): 103 to 840 s each on 16 vCPUs (AMD EPYC, Intel Xeon).", "HSE06 single point, 4 runs (154 atoms): 361 to 595 s each on 16 vCPUs (AMD EPYC)."]}